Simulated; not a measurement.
{"formula": "Ba2Pd2Al3", "space_group": "C2/m", "property": "orbital make-up of the electronic states", "method": {"name": "r²SCAN, with Löwdin's projections of the states", "program": "our DFT code", "known_error": "In our tests on 61 crystals, our DFT code and VASP agreed within 0.05 eV on a centre and 1 point on a share nine times in ten, but another choice of orbitals often changes a share by 10 to 60% of itself, and typically moves a centre by 0.1 eV, or by 0.3 for an early metal's d and 0.7 for a metal's p."}, "notes": ["Our DFT code projects the states on free atoms' orbitals, made orthogonal by Löwdin's method, and our own script averages over energy, so counts and shares are approximate.", "A shell's centre is the mean energy of the middle 80% of its filled states, over all its element's atoms, and its marks are the means around their 10% and 90% points. Its count includes its share of the bonds, so a formally empty shell has one too.", "Energies are from the Fermi level, and states are counted down to −12 eV, or −17 for Ba 5p and Al 3p. A shell may have gaps between its marks, so its centre is a mean and needn't be a level. Weight in a distant band can pull a mark far out, and the centre too.", "Densities of states are of both spins, and are converged to about 5%, except beside narrow peaks and in dips. Those at the Fermi level are averaged over about 0.1 eV, so beside a steep edge they take in its tail.", "The rest of the states lies in shells that aren't named, such as most elements' outer s, or in no orbital, as between the atoms. Most metals' empty p shells aren't projected on, so their neighbours' counts and shares take in part of that weight.", "The empty d shell of Ba is projected on for the shares, and not for the counts.", "The d shell of Ba is wide enough to take in part of the neighbours' states, so its weight at the Fermi level can be too high.", "These states are calculated without spin–orbit coupling, which would split Ba 5p."], "values": {"filled_shells": {"Ba 5p": {"electrons_per_atom": 6.0, "centre_eV": -14.01, "lower_mark_eV": -14.6, "upper_mark_eV": -13.5}, "Pd 4d": {"electrons_per_atom": 9.4, "centre_eV": -3.44, "lower_mark_eV": -4.7, "upper_mark_eV": -2.4}, "Al 3p": {"electrons_per_atom": 2.5, "centre_eV": -2.5, "lower_mark_eV": -6.5, "upper_mark_eV": -0.3}}, "states_at_the_fermi_level_per_eV_per_atom": 0.56, "mean_states_per_eV_per_atom_in_ranges_from_the_fermi_level": {"−1.5 to 0 eV": 0.52, "−0.3 to 0 eV": 0.64, "0 to 0.3 eV": 0.49, "0 to 1.5 eV": 0.57}, "shares_at_the_fermi_level_percent": {"Al 3p": 43, "Ba 5d": 34, "Pd 4d": 11, "the rest": 13}, "states_at_the_fermi_level_per_eV_per_atom_of_its_element": {"Ba 5d": 0.67, "Pd 4d": 0.21, "Al 3p": 0.56}}, "structure": {"cell": {"a": 12.276, "b": 4.24, "c": 7.863, "beta": 123.33}, "sites": [["Ba", "4i", 0.3683, 0, 0.2393], ["Pd", "4i", 0.3759, 0, 0.7916], ["Al", "2a", 0, 0, 0], ["Al", "4i", 0.1642, 0, 0.428]], "relaxed_in": "r²SCAN", "starting_structure": "a calculated one from the Alexandria database"}, "ground_state": {"method": "r²SCAN", "program": "our DFT code", "energy_above_hull_meV_per_atom": 26, "magnetic_order": "none"}, "notes_on_the_results": {"notes": ["Within 1.5 eV of the Fermi level the density of states, per eV and atom and averaged over about 0.1 eV, is highest (0.72) at +0.80 eV. Within 1.5 eV of the Fermi level it is lowest (0.42) at −1.15 eV."]}, "run_times": {"this_property": ["Our DFT code, r²SCAN single point with density of states, 2 runs (7 atoms, 10×10×10 k-mesh, 18×18×18 k-mesh for the density of states): 43 to 53 s each on 16 vCPUs (AMD EPYC).", "Of these, the runs added for the analysis of the shells (methods run: r²SCAN) used 11 vCPU-minutes.", "Of these, the runs added for the analysis of the Fermi level (methods run: r²SCAN) used 14 vCPU-minutes.", "A calculation may also rest on runs that weren't added for it."]}}